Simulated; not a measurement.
{"formula": "LiCoO2", "space_group": "R-3m", "property": "large polarons", "method": {"name": "r²SCAN+U (U = 2.3 eV on Co), by Fröhlich's model and Feynman's solution of it, from the band masses, the Born charges and the vibrations at Γ", "program": "dft", "known_error": "In our tests on six simple semiconductors and halides, the electrons' coupling lay within 20% of the value that follows from measurements in five (listed by Devreese, arXiv:cond-mat/0004497) and was half of it in CuCl (whose measured phonon we took from memory), and holes, edges of d or f bands and compounds of Pb, Bi or Po weren't tested."}, "notes": ["Masses are in electron masses, at the polar phonons' energy from each band edge, and α is the Fröhlich coupling. The model leaves out short-range forces, which can trap a carrier whatever its α.", "Here k is in the reciprocal vectors of the cell that is given.", "The remaining notes are on the crystal's structure and ground state.", "In a compound of low-spin Fe, Co or Ni without moments, the gap in r²SCAN+U can be too wide as well as too narrow."], "caution": "Some of these results are doubtful; see the notes after them.", "structure": {"cell": {"a": 2.807, "c": 14.002}, "sites": [["Li", "3a", 0, 0, 0], ["Co", "3b", 0, 0, 0.5], ["O", "6c", 0, 0, 0.2398]], "relaxed_in": "r²SCAN+U (U = 2.3 eV on Co)", "starting_structure": "a measured one from the Crystallography Open Database"}, "values": {"electron_frohlich_coupling": 2.07, "electron_polaron_binding_meV": 157, "electron_polaron_mass_m_e": 2.6, "hole_frohlich_coupling": 3.0, "hole_polaron_binding_meV": 230, "hole_polaron_mass_m_e": 7.5, "mean_longitudinal_polar_phonon_meV": 73}, "ground_state": {"method": "r²SCAN+U", "program": "dft", "energy_above_hull_meV_per_atom": 0, "magnetic_order": "none"}, "notes_on_the_results": {"notes": ["ε∞ is 5.29 and ε₀ is 12.3, and 1/ε∞ − 1/ε₀, as a mean over directions, is 0.110. The longitudinal polar modes that screen most lie between 36 and 88 meV.", "Electrons, at a point near k = (0.27, 0, 1.14): the conductivity mass is 1.7, and α uses ⟨√m⟩² = 1.8. Summed over the polar modes, α is 2.07, and with a mean phonon of 74 meV the length √(ħ/2mω) is 5.3 Å. That is only a few atomic spacings, so the model's values are rough, and the carrier may well trap itself and hop. The polaron is bound by 157 meV, and its mass is 2.6.", "Holes, at a point near k = (0.16, 0.01, 1.37): the conductivity mass is 3.4, and α uses ⟨√m⟩² = 3.9. Summed over the polar modes, α is 3.00, and with a mean phonon of 73 meV the length √(ħ/2mω) is 3.7 Å. The polaron is bound by 230 meV, and its mass is 7.5. With the band's anisotropy, the coupling is taken to add to the polaron's mass as α = 3.55 would in a round band. By direction and band, the masses run from about 1.7 to 8.7 or more, so one mass stands for them only roughly. So heavy a carrier, with so short a length, may really be a small polaron, which this model doesn't describe."]}, "run_times": {"this_property": ["r²SCAN+U DFPT Γ-point phonons, permittivity and Born charges with their ground state (4 atoms, 500 k-points, further k-points of its own for the field's response): 16 s on 4 vCPUs (AMD EPYC).", "r²SCAN+U single point with band energies, 3 runs (4 atoms, 1,323 k-points): from 5 s (bands at 1 k-point) to 7 s (bands at 393 k-points) on 4 vCPUs (AMD EPYC), summing to 19 s.", "Together these used 2.3 vCPU-minutes."]}}